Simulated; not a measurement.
{"formula": "MgSnAsP", "space_group": "I2_12_12_1", "property": "point defect", "of": {"defect": "As vacancy"}, "method": {"name": "DD-RSH-CAM supercell at one k-point, with the atoms held where r²SCAN+rVV10 left them after a search in PBEsol, and corrected for its size", "program": "VASP 6.6.1, with our DFT code for the band gap and the permittivities, and pydefect 0.10.1 for the correction", "known_error": "Seven anion vacancies' levels were 0.2 eV from measured ones on average."}, "notes": ["Charges from +3 to −1 were calculated, in a supercell of 48 atoms whose images lie 11.1 Å apart. There, at one mean-value k-point, away from Γ, VASP relaxed 13 defect structures with PBEsol, and then, with r²SCAN+rVV10, the best at each charge that the defect held. A relaxation stops, often at its first step in the second functional, once it is predicted to gain under 4 meV more in the first or 8 meV in the second, and that gain is counted. One that runs out of steps may have up to 50 meV left. The size correction (after Kumagai and Oba) uses a static permittivity of 10.9 to 11.8 by axis.", "The remaining notes are on the crystal's structure and ground state.", "The gap in r²SCAN+rVV10 is typically 20 to 30% too narrow, by our tests."], "structure": {"cell": {"a": 5.934, "b": 6.011, "c": 11.674}, "sites": [["Mg", "4c", 0, 0.25, 0.1169], ["Sn", "4c", 0, 0.25, 0.6235], ["As", "4a", 0.7562, 0, 0.25], ["P", "4b", 0.25, 0.9916, 0]], "relaxed_in": "r²SCAN+rVV10", "starting_structure": "a calculated one from the Open Quantum Materials Database"}, "values": {"host_band_gap_eV": 1.86, "stable_charges": [1, 0, -1], "transition_levels": [{"charges": "+1/0", "above_valence_band_eV": 0.76, "below_conduction_band_eV": 1.1}, {"charges": "0/-1", "above_valence_band_eV": 1.03, "below_conduction_band_eV": 0.83}]}, "ground_state": {"method": "r²SCAN+rVV10", "program": "our DFT code", "energy_above_hull_meV_per_atom": 3, "magnetic_order": "none"}, "notes_on_the_results": {"notes": ["VASP then ran DD-RSH-CAM on five of the defect's structures and on the perfect cell, with the atoms held. Those are the states that were stable in r²SCAN or might become so, and the hybrid hasn't tested any other charge. The valence-band top is the perfect cell's highest level, moved by r²SCAN's step from its k-point to the true top, and the gap of 1.9 eV is DD-RSH-CAM's by our DFT code. These values leave out spin–orbit coupling, which narrows the ground state's gap by 0.04 eV. DD-RSH-CAM's share of exact exchange falls from 100% at short range to 11% at long range, which is the inverse of the crystal's electronic permittivity, and is half way between at 0.4 Å.", "As the Fermi level rises through the gap, the defect's charge goes from +1 to 0, then −1. (+1/0) lies 0.76 eV above the valence-band top and 1.10 eV below the conduction-band bottom. (0/−1) lies 1.03 eV above the valence-band top and 0.83 eV below the conduction-band bottom.", "Counting from the valence-band top, the study from r²SCAN+rVV10's energies, in HSE06's gap of 1.7 eV, has (+1/0) at 0.59 eV; (0/−1) at 0.86 eV. That puts (+1/0) 1.13 eV and (0/−1) 0.85 eV below HSE06's conduction-band bottom.", "At a charge of +1, its 2 nearest Mg (at first 2.60 Å away) move about 0.15 Å outwards, and its 2 nearest Sn (at first 2.60 Å away) move about 0.25 Å inwards. At a charge of 0, with one unpaired electron and 47% of the atoms' spin on two Sn, its 2 nearest Mg (at first 2.60 Å away) move by under 0.05 Å on average, and its 2 nearest Sn (at first 2.60 Å away) move about 0.35 Å inwards. At a charge of −1, its 2 nearest Mg (at first 2.60 Å away) move about 0.25 Å inwards, and its 2 nearest Sn (at first 2.60 Å away) move about 0.35 Å inwards."]}, "run_times": {"this_property": ["Our DFT code, r²SCAN DFPT permittivity and Born charges with their ground state (8 atoms, 135 k-points, 540-point k-mesh for the density and further k-points of its own for the field's response): 61 s on 16 vCPUs (AMD EPYC).", "Our DFT code, RPA@r²SCAN dielectric matrix at one q-point with its ground state (8 atoms, 4 k-points, 869 empty bands, 150 eV screening cutoff): 12 s on 16 vCPUs (AMD EPYC).", "Our DFT code, DD-RSH-CAM single point (8 atoms, 75 k-points): 62 s on 16 vCPUs (AMD EPYC).", "Our DFT code, DD-RSH-CAM's screened stand-in single point with band energies (8 atoms, 75 k-points, bands at 3 k-points): 96 s on 16 vCPUs (AMD EPYC).", "Our DFT code, r²SCAN single point, 2 runs (8 atoms): 4 s (48 k-points) and 14 s (200 k-points) on 4 vCPUs.", "Our DFT code, r²SCAN single point with band energies, 3 runs (8 atoms): from 5 s (5×5×5 k-mesh, bands at 4 k-points) to 22 s (48 k-points, bands at 76 k-points) on 4 vCPUs, summing to 41 s.", "Our DFT code, HSE06 single point with band energies (8 atoms, 75 k-points, bands at 3 k-points): 69 s on 16 vCPUs (AMD EPYC).", "Our DFT code, r²SCAN DFPT Γ-point phonons, permittivity and Born charges with their ground state (8 atoms, 135 k-points, 540-point k-mesh for the density and further k-points of its own for the field's response): 82 s on 16 vCPUs (AMD EPYC).", "pydefect, finite-size charge corrections, 19 runs: 2 to 3 s each on 4 vCPUs (AMD EPYC), summing to 39 s.", "Its runs, timed or not, include those on the perfect crystal, and the semilocal search for the defect's structures."]}}